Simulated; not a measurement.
{"formula": "CsTeF5", "space_group": "Pnma", "property": "large polarons", "method": {"name": "r²SCAN, by Fröhlich's model and Feynman's solution of it, from the band masses, the Born charges and the vibrations at Γ", "program": "dft", "known_error": "In our tests on six simple semiconductors and halides, the electrons' coupling lay within 20% of the value that follows from measurements in five (listed by Devreese, arXiv:cond-mat/0004497) and was half of it in CuCl (whose measured phonon we took from memory), and holes, edges of d or f bands and compounds of Pb, Bi or Po weren't tested."}, "notes": ["Spin–orbit coupling is left out. Where an edge is made of the levels of Te, other than s levels, it can change that carrier's mass severalfold, and the other values change with the mass.", "Masses are in electron masses, at the polar phonons' energy from each band edge, and α is the Fröhlich coupling. The model leaves out short-range forces, which can trap a carrier whatever its α.", "The remaining notes are on the crystal's structure and ground state.", "The gap of a halide in r²SCAN is typically 25 to 35% too narrow, by our tests."], "caution": "Some of these results are doubtful; see the notes after them.", "values": {"electron_frohlich_coupling": 7.4, "electron_polaron_binding_meV": null, "electron_polaron_mass_m_e": null, "hole_frohlich_coupling": 24.4, "hole_polaron_binding_meV": null, "hole_polaron_mass_m_e": null, "mean_longitudinal_polar_phonon_meV": 26}, "structure": {"cell": {"a": 10.187, "b": 6.659, "c": 8.269}, "sites": [["Cs", "4c", 0.1693, 0.25, 0.1344], ["Te", "4c", 0.069, 0.25, 0.6381], ["F", "4c", 0.2496, 0.25, 0.6937], ["F", "8d", 0.0702, 0.0382, 0.8071], ["F", "8d", 0.136, 0.0468, 0.4809]], "relaxed_in": "r²SCAN", "starting_structure": "a calculated one from the Materials Project"}, "ground_state": {"method": "r²SCAN", "program": "dft", "energy_above_hull_meV_per_atom": 0, "magnetic_order": "none"}, "notes_on_the_results": {"notes": ["ε∞ is 2.20 and ε₀ is 5.98, and 1/ε∞ − 1/ε₀, as a mean over directions, is 0.287. The longitudinal polar modes that screen most lie between 10 and 66 meV. One mean stands for them only roughly.", "Electrons, at Γ: the conductivity mass is 1.0, and α uses ⟨√m⟩² = 1.0. Summed over the polar modes, α is 7.40, and with a mean phonon of 26 meV the length √(ħ/2mω) is 12.0 Å. The polaron is bound by 224 meV, and its mass is 22. The polaron's binding and mass count as no value, since so strongly coupled a carrier may well trap itself and hop, which a large polaron's model doesn't describe.", "Holes, at Γ: the conductivity mass is 10, and α uses ⟨√m⟩² = 11. Summed over the polar modes, α is 24.35, and with a mean phonon of 25 meV the length √(ħ/2mω) is 3.7 Å. The polaron is bound by 1670 meV, and its mass is 83000. The polaron's binding and mass count as no value, since so strongly coupled a carrier may well trap itself and hop, which a large polaron's model doesn't describe."]}, "run_times": {"this_property": ["r²SCAN DFPT Γ-point phonons, permittivity and Born charges with their ground state (28 atoms, 24 k-points, further k-points of its own for the field's response): 1.7 min on 16 vCPUs (Intel Xeon).", "r²SCAN single point with band energies (28 atoms, 24 k-points, bands at 56 k-points): 23 s on 16 vCPUs (Intel Xeon).", "Together these used 33 vCPU-minutes."]}}